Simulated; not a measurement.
{"what": "the In 3d and O 1s XPS lines at a defect", "defect": "In in place of Hf", "place": "0.7 Å into the amorphous HfO₂ from interface 1, amorphous InGaZn₄O₇ under amorphous HfO₂", "stack": "amorphous HfO₂ on amorphous InGaZn₄O₇", "model": "The clean cell has 263 atoms and is 11.0 × 11.0 Å in the plane. It repeats 14 Å of amorphous InGaZn₄O₇ and 12 Å of amorphous HfO₂, with no vacuum. The periodic stack has 14 Å of amorphous InGaZn₄O₇ and 12 Å of amorphous HfO₂, with two abrupt interfaces and no hydrogen. Both glasses were melted and quenched together, with walls to keep their cations from mixing, on the learned potential NEP89, and then annealed on the learned potential PET-MAD, while a restraint kept the layers from polarising along the normal. This one was chosen from 10 that r²SCAN relaxed, by their energies, gaps, built-in fields and odd coordinations. r²SCAN aged it by keeping whichever of 560 local disturbances lowered it, and relaxed its atoms and its period at a fixed area. It is one model of many possible local structures.", "method": "XPS binding energies by ΔSCF in VASP 6.6.1, with plane waves to 420 eV and PAW potentials, in the screened hybrid HSE06, the meta-GGA r²SCAN and the GGA PBEsol, each self-consistent. A binding energy is the total energy with one core electron taken from one atom, less the ground state's, with the atoms held. The valence electrons relax about the hole. The hole is spherical and has no spin, and the other core electrons are frozen, so there are no multiplets, spin–orbit splittings, satellites or widths. The structures were relaxed beforehand in our DFT code's HSE06. The runs have the one k-point (¼, ¼, ¼). The electron leaves the cell, and the hole's periodic images are removed by this study's own solution of Komsa and Pasquarello's model, with the layers' calculated optical permittivities. That leaves a lone hole at its nearest interface, with the thick layer on each side going on for ever, and with any layer of under 8.5 Å between them as it is. No layer has free carriers. The defect has the lowest form that a search found near its site, from starts that were built by rule or proposed by learned potentials. It's named as it was built, and its bonds show what it became. Only a few of the added and near atoms have a hole. Most near ones were picked for a bond to an added atom or for the largest change of their potential in our DFT code, so they aren't typical. Each charge has the spin that a search for lower electronic states found in our DFT code, and keeps it with the hole. Of the charges that stayed at the defect, those given are up to three that HSE06 has lowest as the Fermi level crosses the upper half of the gap of amorphous InGaZn₄O₇, with the one at its top, and the neutral one of a bare O vacancy. None under −4 was tried, and those over +4 only for some impurities and added protons. The defect's own images are removed by that model too, with static permittivities, and its cell is lined up with the clean stack at the far atoms. The PAW files are Ga_d, Hf_sv_GW, In_d, O and Zn. VASP's warning from BRMIX comes once, as a charged cell's run starts from neutral atoms' densities, and is harmless there. Where mixing didn't settle, a run went on by direct minimisation, and any error from FEXCP is that first try's.", "known_errors": "Against measurements, this study's HSE06 values (r²SCAN's at metals) were off on average by 0.32 eV (28.4%) in 55 shifts of atoms at interfaces or defects (with the right sign in 50 of the 51 of 0.3 eV or more), 0.33 eV (12.1%) in 16 shifts between layers (with the right sign in 16 of the 16 of 0.3 eV or more) and 0.42 eV (42% of a typical shift of 1 eV) in 38 lines counted from another element's or from a metal's Fermi level. Our marks are 25% with nine right signs in ten for each of the first two groups, and 0.5 eV for the third. By those, the first misses. Without GeO₂'s values, whose miss led us to change Ge's PAW file, the first group was 0.29 eV (26.6%) off, and the first misses. 49 more measured values have no calculated one. A measured peak's assignment to a bonding is itself often inferred, and some were measured on another shell, as Ga's and Ge's 3d. Of the shifts in the first two groups, In's 2 were 0.20 eV (41%) off, too small; O's 12 were 0.50 eV (32.1%) off. As a test of the frozen core, HSE06's shifts between gas molecules were set against all-electron ΔSCF in PySCF: In 3d was, in one shift, within 0.01 eV (1%); O 1s was, on average over 15 shifts, 0.02 eV (1%) off. In r²SCAN, a cell of twice the area moved six shifts in three clean stacks by up to 0.04 eV (4% of a shift of 1 eV), and a 4 × 4 mesh of k-points by up to 0.01. A shift between two layers includes this model's interface dipole. Its error can only be judged from the band offsets, which have the functional's own error too. Over this study's defects the size checks average 0.02, 0.03 and 0.07 eV at charges 0, ±1 and ±2 (about 9, 3 and 6% of the initial-state changes), though far-reaching forms have none. At ±3 and ±4, where few have one, the correction for the defect's images averages 0.4 eV (25%). No higher charge has one, so those are the least sure. ", "notes": ["With the defect in charge +1, some of its carriers may lie in one of the stack's own traps, and not on the defect; 6 bonds beyond the defect's own atoms have formed or broken, so the changes include a rearrangement of the stack.", "No value is given where the far atoms' levels don't move as a lone hole would move them, so that its images can't be removed. That is so in PBEsol for O131 in charge +1."], "conventions": "A shift is positive where the binding energy is higher, and counts from a layer's mean line in the clean stack: In 3d and O 1s from that of the amorphous InGaZn₄O₇ and O 1s from that of the amorphous HfO₂. A mean line is that of the layer's regular inner atoms, with their mean initial state and the mean screening of up to three of them. A shift's initial-state part is that of the core's Kohn–Sham level in the ground state, and its final-state part is the rest, which comes from how the hole is screened. Where both layers have an element, each atom's shift counts from the layer in which it lies. No shift between the two layers is given, since this model's interface dipole is probably far from a real stack's. Each binding energy is calculated as a difference from the same line in a gas, and put on an absolute scale by the measured O 1s at 539.9 eV in H₂O (as given in Huang, J. Chem. Theory Comput., 20, 7990, 2024). A shift uses no measured value. The valence edge of amorphous InGaZn₄O₇ is its bulk's, at the layer's middle in the clean stack, in each functional's own bands, and a crystal's includes spin–orbit coupling. Its distance from this cell's last filled level is our DFT code's, with r²SCAN's for PBEsol. A measurement from the Fermi level is higher by that level's height over the edge. An IAO charge is an atom's charge in our DFT code's intrinsic atomic orbitals, in HSE06, without the hole. Atoms keep their numbers in the clean stack. A depth counts from the plane that divides two layers, which an interface's own atoms can lie on either side of. Interface 1 is amorphous InGaZn₄O₇ under amorphous HfO₂. Interface 2 is amorphous InGaZn₄O₇ over amorphous HfO₂. Added atoms follow the last. A change is an atom's binding energy with the defect, less its own in the clean stack. Places in Å count from the defect's centre, with z across the layers.", "mean_lines_of_the_clean_stack": [{"line": "In 3d", "layer": "amorphous InGaZn₄O₇", "inner_atoms": 8, "of_which_a_hole_counts_in_the_mean": 3, "shift_eV": "the zero", "In 3d binding energy from the valence edge of amorphous InGaZn₄O₇, less that of gaseous InCl₃ from the vacuum, eV": {"HSE06": -11.06, "r²SCAN": -10.29, "PBEsol": -10.1}, "standard_deviation_of_their_initial_state_shifts_in_PBEsol_eV": 0.2, "slope_of_the_layer's_initial_state_shifts_along_z_in_PBEsol_eV_per_nm": -0.12, "part of the line that is screening by the other layers, in the continuum model, eV": -0.01}, {"line": "O 1s", "layer": "amorphous InGaZn₄O₇", "inner_atoms": 44, "of_which_a_hole_counts_in_the_mean": 3, "shift_eV": "the zero", "O 1s binding energy from the valence edge of amorphous InGaZn₄O₇, eV": {"HSE06": 527.89, "r²SCAN": 528.72, "PBEsol": 529.04}, "standard_deviation_of_their_initial_state_shifts_in_PBEsol_eV": 0.29, "slope_of_the_layer's_initial_state_shifts_along_z_in_PBEsol_eV_per_nm": -0.12, "part of the line that is screening by the other layers, in the continuum model, eV": -0.01}, {"line": "O 1s", "layer": "amorphous HfO₂", "inner_atoms": 39, "of_which_a_hole_counts_in_the_mean": 3, "shift_eV": "the zero", "standard_deviation_of_their_initial_state_shifts_in_PBEsol_eV": 0.27, "slope_of_the_layer's_initial_state_shifts_along_z_in_PBEsol_eV_per_nm": 0.15, "part of the line that is screening by the other layers, in the continuum model, eV": 0.01}], "the_same_atoms_in_the_clean_stack": [{"atom": "O210", "place": "1.2 Å into the amorphous HfO₂ from interface 1", "bonds_angstrom": {"Hf175": 1.939, "Hf182": 2.056, "Zn37": 2.148}, "bond_angles_degrees": [99, 101, 155], "iao_charge": -0.84, "O 1s shift, eV": {"HSE06": -0.44, "r²SCAN": -0.41, "PBEsol": -0.4}, "parts_of_PBEsol's_shift_eV": {"initial_state": -0.34, "final_state": -0.06}}, {"atom": "O131", "place": "0.8 Å into the amorphous HfO₂ from interface 1", "bonds_angstrom": {"Ga6": 1.835, "Hf168": 2.188, "Hf162": 2.278}, "bond_angles_degrees": [95, 108, 115], "iao_charge": -0.83, "O 1s shift, eV": {"HSE06": 0.2, "r²SCAN": 0.2, "PBEsol": 0.15}, "parts_of_PBEsol's_shift_eV": {"initial_state": 0.24, "final_state": -0.09}}], "with_the_defect": [{"charge": "+1", "net_spin_moment_mu_B": 0, "place": "0.6 Å into the amorphous HfO₂ from interface 1", "new_bonds_angstrom": {"Ga6–O238": 1.89, "O131–O210": 1.43, "Hf181–O237": 2.51, "O195–In264": 2.09, "O210–In264": 2.13, "O220–In264": 2.22, "O236–In264": 2.02, "O243–In264": 2.05}, "broken_bonds_angstrom": {"Ga6–O131": 2.81, "Hf170–O238": 3.24, "Hf181–O251": 3.09}, "atoms_with_a_hole": [{"atom": "In264", "which": "added", "place": "0.6 Å into the amorphous HfO₂ from interface 1", "bonds_angstrom": {"O236": 2.025, "O243": 2.046, "O195": 2.094, "O210": 2.128, "O220": 2.219}, "iao_charge": 1.14, "In 3d shift, eV": {"HSE06": -0.23, "r²SCAN": -0.21, "PBEsol": -0.13}, "parts_of_PBEsol's_shift_eV": {"initial_state": -0.18, "final_state": 0.05}}, {"atom": "O210", "which": "bonded to the added In", "place": "1.3 Å into the amorphous HfO₂ from interface 1", "bonds_angstrom": {"O131": 1.435, "In264": 2.128, "Hf182": 2.341}, "bond_angles_degrees": [104, 119, 134], "iao_charge": -0.48, "O 1s shift, eV": {"HSE06": 2.48, "r²SCAN": 2.4, "PBEsol": 2.31}, "parts_of_PBEsol's_shift_eV": {"initial_state": 2.38, "final_state": -0.07}, "change_eV": {"HSE06": 2.91, "r²SCAN": 2.81, "PBEsol": 2.71}, "parts_of_PBEsol's_change_eV": {"initial_state": 2.72, "final_state": -0.01}}, {"atom": "O131", "which": "2.8 Å from the defect's centre", "place": "1.2 Å into the amorphous HfO₂ from interface 1", "bonds_angstrom": {"O210": 1.435, "Hf162": 2.235, "Hf168": 2.254}, "bond_angles_degrees": [98, 115, 119], "iao_charge": -0.44, "O 1s shift, eV": {"HSE06": 2.25, "r²SCAN": 2.17}, "change_eV": {"HSE06": 2.05, "r²SCAN": 1.97}}], "near_atoms_angstrom": {"In264": [0.0, 0.0, 0.0], "O236": [-1.12, 1.62, -0.48], "O243": [1.88, 0.51, -0.61], "O195": [0.72, 0.58, 1.87], "O210": [-0.77, -1.85, 0.71], "O220": [-0.08, -1.0, -1.98], "O131": [-2.19, -1.7, 0.62], "Zn36": [1.62, -0.07, -2.54], "Zn37": [-0.1, -2.94, -1.35], "Zn35": [-1.37, -0.12, -3.1], "Zn24": [-0.48, 2.72, -2.0], "O190": [2.61, -1.84, -1.43], "Hf158": [-0.15, -0.44, 3.51], "Zn29": [2.35, 2.38, -1.34], "Hf150": [2.22, 1.92, 2.15], "O238": [-3.55, 0.44, 0.66], "O68": [1.2, 1.87, -2.92]}, "PBEsol's initial-state changes of the near atoms' lines, with no hole, eV": {"O236 1s": -0.07, "O243 1s": -0.15, "O195 1s": 0.05, "O210 1s": 2.72, "O220 1s": 0.19, "O131 1s": 1.65, "Zn36 2p": 0.0, "Zn37 2p": 0.24, "Zn35 2p": 0.12, "Zn24 2p": -0.14, "O190 1s": 0.0, "Hf158 4f": 0.08, "Zn29 2p": -0.02, "Hf150 4f": -0.01, "O238 1s": 0.4, "O68 1s": 0.06}}, {"charge": "−1", "net_spin_moment_mu_B": 0, "place": "0.6 Å into the amorphous HfO₂ from interface 1", "new_bonds_angstrom": {"Zn59–O122": 2.28, "O195–In264": 2.14, "O210–In264": 2.0, "O220–In264": 2.3, "O236–In264": 2.04, "O243–In264": 2.07}, "atoms_with_a_hole": [{"atom": "In264", "which": "added", "place": "0.6 Å into the amorphous HfO₂ from interface 1", "bonds_angstrom": {"O210": 1.996, "O236": 2.043, "O243": 2.075, "O195": 2.137, "O220": 2.297}, "iao_charge": 1.11, "In 3d shift, eV": {"HSE06": -0.8, "r²SCAN": -0.74, "PBEsol": -0.61}, "parts_of_PBEsol's_shift_eV": {"initial_state": -0.68, "final_state": 0.07}}, {"atom": "O210", "which": "bonded to the added In", "place": "1.2 Å into the amorphous HfO₂ from interface 1", "bonds_angstrom": {"In264": 1.996, "Hf182": 2.002, "Zn37": 2.038}, "bond_angles_degrees": [100, 104, 151], "iao_charge": -0.91, "O 1s shift, eV": {"HSE06": -0.84, "r²SCAN": -0.79, "PBEsol": -0.73}, "parts_of_PBEsol's_shift_eV": {"initial_state": -0.59, "final_state": -0.14}, "change_eV": {"HSE06": -0.41, "r²SCAN": -0.38, "PBEsol": -0.34}, "parts_of_PBEsol's_change_eV": {"initial_state": -0.26, "final_state": -0.08}}, {"atom": "O131", "which": "3.1 Å from the defect's centre", "place": "0.8 Å into the amorphous HfO₂ from interface 1", "bonds_angstrom": {"Ga6": 1.827, "Hf168": 2.162, "Hf162": 2.248}, "bond_angles_degrees": [97, 110, 116], "iao_charge": -0.82, "O 1s shift, eV": {"HSE06": 0.08, "r²SCAN": 0.09, "PBEsol": 0.05}, "parts_of_PBEsol's_shift_eV": {"initial_state": 0.1, "final_state": -0.05}, "change_eV": {"HSE06": -0.12, "r²SCAN": -0.11, "PBEsol": -0.1}, "parts_of_PBEsol's_change_eV": {"initial_state": -0.15, "final_state": 0.05}}], "near_atoms_angstrom": {"In264": [0.0, 0.0, 0.0], "O210": [-0.16, -1.92, 0.52], "O236": [-1.11, 1.67, -0.41], "O243": [1.92, 0.49, -0.62], "O195": [0.78, 0.64, 1.89], "O220": [-0.05, -0.87, -2.13], "Zn36": [1.65, 0.0, -2.58], "Zn37": [-0.05, -2.78, -1.32], "O131": [-2.84, -1.22, 0.14], "Zn24": [-0.44, 2.72, -1.98], "Hf158": [-0.17, -0.41, 3.48], "Zn35": [-1.31, -0.08, -3.28], "O190": [2.65, -1.77, -1.57], "Zn29": [2.43, 2.28, -1.25], "O139": [-1.84, 0.78, 3.04], "Hf150": [2.31, 1.92, 2.11], "O191": [2.01, 3.07, 0.46]}, "PBEsol's initial-state changes of the near atoms' lines, with no hole, eV": {"O210 1s": -0.26, "O236 1s": -0.15, "O243 1s": -0.37, "O195 1s": -0.3, "O220 1s": -0.28, "Zn36 2p": -0.24, "Zn37 2p": -0.32, "O131 1s": -0.15, "Zn24 2p": -0.2, "Hf158 4f": -0.17, "Zn35 2p": -0.18, "O190 1s": -0.22, "Zn29 2p": 0.02, "O139 1s": -0.11, "Hf150 4f": -0.23, "O191 1s": -0.02}}], "agreement_of_the_functionals_on_the_changes": {"margin": 0.1, "all methods": {"on_each_atom's_sign": {"agree": 3, "disagree": 0, "too_close_to_tell": 1}, "on_each_pair's_order": {"agree": 6, "disagree": 0}}, "r²SCAN against HSE06": {"on_each_atom's_sign": {"agree": 4, "disagree": 0}, "on_each_pair's_order": {"agree": 6, "disagree": 0}, "mean_difference": -0.035, "mean_absolute_difference_as_percent_of_the_mean_size": 4.0, "mean_absolute_difference_in_changes_between_atoms_as_percent_of_their_mean_size": 4.0}, "PBEsol against HSE06": {"on_each_atom's_sign": {"agree": 2, "disagree": 0, "too_close_to_tell": 1}, "on_each_pair's_order": {"agree": 3, "disagree": 0}, "mean_difference": -0.0367, "mean_absolute_difference_as_percent_of_the_mean_size": 8.4, "mean_absolute_difference_in_changes_between_atoms_as_percent_of_their_mean_size": 8.1}}, "median minutes for one hole on 32 CPUs, with each functional starting from the last one's orbitals": {"PBEsol": 7.7, "r²SCAN": 7.2, "HSE06": 81.6}, "run_times": ["single points of the ground state in VASP, in PBEsol, then r²SCAN, then HSE06, 3 runs (263 atoms): 5,468 to 12,431 s each on 32 vCPUs (AMD EPYC, Intel Xeon).", "single points with a core hole in VASP, in PBEsol, then r²SCAN, then HSE06, 17 runs (263 atoms): 3,992 to 7,759 s each on 32 vCPUs (AMD EPYC, Intel Xeon)."]}